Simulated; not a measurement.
{"fragment": "Al(CH3CH(CH2)CH3)3", "formula": "AlC12H27", "covered_by": "(Cp)*, 5 in the cell, or 2.5 a nm²", "abbreviations": {"CH3CH(CH2)CH3": "isobutyl, C4H9", "Cp": "cyclopentadienyl, C5H5"}, "face": "Al₃Sc(111)", "about": "Part of a network of reactions for the thermal atomic layer deposition of Al3Sc on itself. The slab was cut from the crystal at rev-vdW-DF2's lattice (a = 4.094 Å), and is 7.3 Å thick, with its lowest 50% of atoms held and Al and Sc outermost. In rev-vdW-DF2 it had the lowest surface energy of 9 endings of 5 low-index faces that aren't polar, each in its smallest cell, at chemical potentials midway between those of the film's equilibria with its two neighbouring solids. In rev-vdW-DF2's tests of this slab with Cl, CO and an adatom, a finer k-mesh than the energies' moved an energy of adsorption by up to 0.03 eV (2.3%), a wider cell (where the site was the same) by 0.04 eV (2.8%), and more held layers by 0.11 eV (7.6%), where the percentages are of those energies' mean size.", "method": "Plane-wave PAW DFT in our DFT code. rev-vdW-DF2 made the structures and vibrations, from starts that learned potentials proposed, and r²SCAN+rVV10, optB88-vdW and RPBE are single points on those structures. optB88-vdW is close kin to rev-vdW-DF2, so their agreement shows little. RPBE has no dispersion, so it binds large fragments too weakly, to the slab and to each other. A star marks what is adsorbed. Energies are electronic, with no zero-point energy unless they say so. PET-MAD ran with D3 dispersion. The slab is Al84Sc28, with its lowest 56 atoms held, in a cell of 2.03 nm² by 30 Å, with a dipole correction. Its k-mesh is 2×2 shifted for structures and 2×2 shifted for energies, which are extrapolated from a Gaussian smearing of 0.2 eV. Each energy had a search for lower electronic states. rev-vdW-DF2's also tested for a magnet, and the other methods have spin only where it found one. In a bond or a structure the slab's atoms are marked (s) and the layer's (l), and z is from the slab's highest atom under the layer alone. Atoms count as bonded within 1.22 times the sum of their covalent radii plus 0.1 Å, and hollows of different stacking aren't told apart. Wavenumbers are with the slab held still, so by the reduced mass the stretch of a bond to one of its atoms is too low, by up to about half where that atom is much the lighter. The layer is held still too, so the stretch of a heavy atom's bond to one of its light atoms can be several times too low. The layer's copies are spectators, and whatever the equation names is added to them. Every structure has that same count, which stay whole on the slab but are arranged anew, and its energy is taken against the layer alone, as its own search arranged it, which needn't be the lowest way. What is added can squeeze the spectators into the rest of a small cell, which can cost more than on a wide face at this coverage. Only a metal atom that is added, bare or in a complex, may bond to spectators, and not if one of its ligands is their like. Any other bond to one counts as another species, and so as another step. Whether such a layer would form, or last at a process's temperature, isn't tested here.", "the_layer_alone_in_rev-vdW-DF2": {"copies_by_their_bonds": {"C to 1 Sc (×5)": 5}}, "known_errors": ["Against 9 binding energies of H, O and small molecules on Ru, Rh and Ir, derived from measurements, the mean absolute error was 0.33 eV (29% of the mean size) in rev-vdW-DF2, 0.49 (43%) in r²SCAN+rVV10, 0.33 (29%) in optB88-vdW and 0.29 (25%) in RPBE. In rev-vdW-DF2, all of them were too strong. RPBE's error is mostly that of NH₃ and two alkanes, which it binds too weakly or not at all. In rev-vdW-DF2, 7 differences between them of over 0.2 eV (0.61 on average) were 25% off, and 100% had the right sign. So rev-vdW-DF2 missed our pass mark (0.2 eV and 25%, with differences under 50% off and 85% right in sign). Trends between faces are barely tested. No measured case had a halogen, a precursor or a large ligand, or was on Mo or a compound.", "In all 26 whole reactions that were checked against tabulated enthalpies (of metal halides, carbonyls and RuO₄), all four methods put the way from the gaseous precursor to the film too far uphill, by a mean 1.6 to 1.9 eV a molecule (47% to 57% of the mean size). Their spread doesn't show this error, and how it's shared among the steps is unknown.", "That check is of clean faces. Among spectators only two values were checked, water's binding among O on Ru and CO's barrier to burning among O on Rh (with 0.44 of a layer, against the measured 0.5), and the mean absolute error was 0.18 eV (20% of the mean size) in rev-vdW-DF2, 0.33 (37%) in r²SCAN+rVV10, 0.18 (21%) in optB88-vdW and 0.27 (30%) in RPBE. These are too few for a pass.", "A lower arrangement may exist. A fragment that is no step's reactant has seldom had such a start.", "Of 161 random states and tops on covered faces, a search twice as long from another seed found one lower by over 0.1 eV for 29 (18%), by 1.12 eV at most, and only a higher one for 25. It found one for 1 of the 2 that had none.", "In 14 random cases with no spin in the narrower cells, VASP's r²SCAN+rVV10 gave the saddles' heights over their two ends within 0.008 eV of this program's on average (1.0% of their mean size), and 0.04 eV at worst."], "search": "The learned potential PET-MAD relaxed 56 starts, and then 48 changes to the lowest. The starts brought the free molecule down onto the layer or into a hole in it, or took its poses from the clean face, so a lower form may lie behind a barrier. Some were set aside, as a spectator rose out of contact with the slab (1 start). Another learned potential relaxed the lowest again. DFT relaxed 6 of the proposed structures. The given state is from one that was taken from the path of a step.", "reaction": "Al(CH3CH(CH2)CH3)3(g) → Al(CH3CH(CH2)CH3)3*", "its_energy_eV": {"covered": {"rev-vdW-DF2": -1.13, "r²SCAN+rVV10": -1.11, "optB88-vdW": -1.49, "RPBE": 0.82, "range": "2.31 eV, 203% of their mean size (0.38 eV without RPBE)", "signs": "differ, but only by RPBE's"}, "clean": {"rev-vdW-DF2": -1.57, "r²SCAN+rVV10": -1.59, "optB88-vdW": -1.68, "RPBE": 0.37}}, "rise_from_the_clean_face_eV": {"rev-vdW-DF2": 0.43, "r²SCAN+rVV10": 0.48, "optB88-vdW": 0.2, "RPBE": 0.45, "range": "0.28 eV, 72% of their mean size (0.28 eV without RPBE)", "signs": "agree"}, "entrance": "PET-MAD pressed the molecule through the layer onto the slab and lifted it off in several ways, and DFT relaxed only the highest point of the lowest one or two, with the height of its centre held and springs that keep its bonds from stretching far, which can raise it. A point whose layer then moved by over 0.8 Å is passed over, so the easiest way in may be lower. It lay 4.3 Å from the slab, and at -0.29 eV against the free molecule in rev-vdW-DF2. So no clear barrier over the gas was seen, but the potential may hide one further in. The layer moved by up to 0.4 Å in that relaxation, so a point further in may lie higher.", "in_rev-vdW-DF2": {"bonded": "no bond to the slab", "bonded_on_the_clean_face": "Al to 1 Al and 1 Sc; C to 1 Sc; H to 1 Sc", "bonds_to_the_slab_Å": "none, and the nearest contact is 2.69 Å", "own_bonds_Å": {"Al1–C2": 2.0, "C2–C5": 1.54, "C5–C7": 1.53, "C5–C11": 1.53, "Al1–C15": 1.98, "C15–C18": 1.54, "C18–C20": 1.53, "C18–C24": 1.53, "Al1–C28": 1.98, "C28–C31": 1.54, "C31–C33": 1.53, "C31–C37": 1.53}, "bader_charge_e": -0.11, "bader_charges_e": {"Al1": 2.21, "C2": -0.69, "C5": 0.08, "C7": 0.02, "C11": 0.01, "C15": -0.69, "C18": 0.09, "C20": 0.01, "C24": 0.01, "C28": -0.69, "C31": 0.09, "C33": 0.03, "C37": 0.03}, "work_function_eV": {"the_layer_alone": 3.96, "with_it": 3.88}, "wavenumbers_cm-1": "33 34 40 47 52 56 60 71 82 89 91 96 104 115 122 165 209 227 247 256 261 275 293 295 304 339 348 367 374 385 404 418 466 539 576 605 646 670 707 784 807 812 890 898 907 930 933 935 936 939 942 980 987 990 1000 1051 1057 1141 1146 1147 1153 1159 1164 1174 1188 1190 1280 1293 1304 1309 1310 1315 1343 1344 1345 1361 1363 1364 1378 1387 1390 1424 1427 1431 1432 1436 1438 1444 1445 1449 1451 1451 1455 2775 2830 2840 2870 2873 2880 2883 2884 2893 2897 2905 2919 2921 2926 2930 2955 2964 2969 2981 2985 2988 2988 2994 2995 2997 2999 3000", "to_the_nearest_spectators_Å": ["H6–H(l) 2.22", "H14–H(l) 2.29", "H8–H(l) 2.38"], "structure_Å": "Al1 0.00 0.00 3.96; C2 1.32 0.95 2.80; H3 2.02 0.25 2.30; H4 0.68 1.38 1.99; C5 2.11 2.10 3.47; H6 2.55 2.72 2.66; C7 3.26 1.57 4.33; H8 3.94 0.93 3.75; H9 2.87 0.96 5.17; H10 3.85 2.39 4.75; C11 1.19 3.00 4.29; H12 1.73 3.87 4.70; H13 0.76 2.45 5.15; H14 0.35 3.38 3.69; C15 -1.89 0.42 3.52; H16 -2.00 1.49 3.78; H17 -2.00 0.40 2.41; C18 -3.05 -0.38 4.15; H19 -2.97 -0.31 5.25; C20 -4.41 0.20 3.74; H21 -4.52 0.14 2.64; H22 -4.50 1.26 4.03; H23 -5.24 -0.35 4.20; C24 -2.97 -1.86 3.77; H25 -3.81 -2.43 4.21; H26 -2.03 -2.32 4.12; H27 -3.02 -1.97 2.67; C28 0.41 -1.05 5.60; H29 0.93 -0.38 6.32; H30 -0.57 -1.25 6.07; C31 1.20 -2.37 5.49; H32 0.73 -3.00 4.71; C33 1.14 -3.16 6.80; H34 1.69 -4.11 6.72; H35 0.11 -3.39 7.09; H36 1.60 -2.58 7.63; C37 2.65 -2.12 5.09; H38 3.20 -3.07 4.96; H39 3.18 -1.54 5.87; H40 2.73 -1.55 4.15; H(l) 4.70 3.04 2.19; H(l) -1.47 3.23 2.30; H(l) 4.82 -0.88 2.48"}, "notes": ["Al(CH3CH(CH2)CH3)3* is bound differently on the clean face (Al to 1 Al and 1 Sc; C to 1 Sc; H to 1 Sc), so the two faces' values are of unlike states."], "run_times": ["a search for a fragment's layers with the learned potential PET-MAD (192 atoms): 4,096 s on 16 vCPUs (AMD EPYC).", "anneals by molecular dynamics, and relaxations with a learned potential, and not DFT (162 atoms): 142 s on one shared H100.", "relaxations with a learned potential, and not DFT, 2 runs (162 to 202 atoms): 2 s each on one shared H100.", "rev-vdW-DF2 relaxation of a slab in our DFT code, 11 runs (162 to 202 atoms): 205 to 1,007 s each on 16 vCPUs (AMD EPYC, Intel Xeon).", "rev-vdW-DF2 single point on a slab in our DFT code, with a search for lower electronic states, 7 runs (162 to 202 atoms): 47 to 303 s each on 16 vCPUs (AMD EPYC, Intel Xeon).", "a search for a fragment's poses with the learned potential PET-MAD (152 atoms): 2,147 s on 16 vCPUs (Intel Xeon).", "a search for a fragment's poses among spectators with the learned potential PET-MAD (202 atoms): 2,802 s on 16 vCPUs (AMD EPYC).", "r²SCAN+rVV10 single point on a slab in our DFT code, with a search for lower electronic states, 4 runs (162 to 202 atoms): 159 to 408 s each on 16 vCPUs (AMD EPYC, Intel Xeon).", "optB88-vdW single point on a slab in our DFT code, with a search for lower electronic states, 4 runs (162 to 202 atoms): 55 to 105 s each on 16 vCPUs (AMD EPYC, Intel Xeon).", "RPBE single point on a slab in our DFT code, with a search for lower electronic states, 4 runs (162 to 202 atoms): 45 to 152 s each on 16 vCPUs (AMD EPYC, Intel Xeon).", "rev-vdW-DF2 force constants of an adsorbate by finite differences in our DFT code, 7 runs (202 atoms): 1,044 to 3,664 s each on 16 vCPUs (AMD EPYC, Intel Xeon).", "rev-vdW-DF2 relaxation with a molecule's height held in our DFT code, with the learned potential PET-MAD choosing the steps, 2 runs (202 atoms): 373 to 638 s each on 16 vCPUs (AMD EPYC, Intel Xeon)."]}